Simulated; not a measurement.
{"formula": "LaAu3F12", "space_group": "R-3c", "property": "elastic stiffness", "method": {"name": "r²SCAN, from the stresses under strains of about 1% with the atoms relaxed, at 0 K", "program": "dft", "known_error": "In our tests of r²SCAN on semiconductors and insulators without moments, the bulk modulus was typically 6% from the measured one (167 crystals), and the shear modulus 4%, mostly too high (57)."}, "notes": ["The constants are the independent ones, in Voigt's notation, with x along a and y in the plane of a and b.", "The first three moduli are a polycrystal's, as Hill's means of Reuss's and Voigt's bounds, and they give the sound speeds and the Debye temperature. The hydrostatic bulk modulus is a single crystal's, in the limit of zero pressure. The minimum conductivity is Cahill's estimate of what vibrations alone would carry in the same solid fully disordered, at high temperature, and isn't the crystal's.", "An elastically stable crystal can still have unstable vibrations.", "The values leave out spin–orbit coupling.", "The remaining notes are on the crystal's structure and ground state.", "In our tests on compounds of Rh, Ir, Pd, Pt or Au with oxygen or a halogen, the gap in r²SCAN was typically 30 to 50% narrower than HSE06's, which may itself be too wide.", "With spin–orbit coupling a gap in r²SCAN is usually too narrow, so it needn't be nearer the real one than the gap without."], "caution": "Some of these results are doubtful; see the notes after them.", "values": {"bulk_modulus_GPa": 33.4, "shear_modulus_GPa": 10.4, "young_modulus_GPa": 28.3, "poisson_ratio": 0.36, "elastically_stable": true, "elastic_constants_GPa": {"C11": 67.4, "C12": 28.0, "C13": 28.0, "C33": 29.9, "C44": 7.5, "C14": 4.0}, "density_g_per_cm3": 5.98, "hydrostatic_bulk_modulus_GPa": 29.8, "bulk_modulus_bounds_GPa": [29.8, 37.0], "shear_modulus_bounds_GPa": [8.5, 12.3], "universal_anisotropy_index": 2.5, "bulk_over_shear_modulus": 3.2, "young_moduli_along_x_y_z_GPa": [38.7, 38.7, 13.5], "linear_compressibilities_along_x_y_z_per_TPa": [1.48, 1.48, 30.7], "longitudinal_sound_speed_km_per_s": 2.81, "transverse_sound_speed_km_per_s": 1.32, "mean_sound_speed_km_per_s": 1.49, "debye_temperature_K": 173, "minimum_lattice_thermal_conductivity_W_per_m_K": 0.47}, "structure": {"cell": {"a": 10.627, "c": 16.326}, "sites": [["La", "6a", 0, 0, 0.25], ["Au", "18e", 0.412, 0, 0.25], ["F", "18e", 0.2284, 0, 0.25], ["F", "18e", 0.5913, 0, 0.25], ["F", "36f", 0.0143, 0.1628, 0.8612]], "relaxed_in": "r²SCAN", "starting_structure": "a measured one from the Crystallography Open Database"}, "ground_state": {"method": "r²SCAN", "program": "dft", "energy_above_hull_meV_per_atom": 0, "magnetic_order": "none"}, "notes_on_the_results": {"notes": ["The crystal is so anisotropic that its polycrystal's shear modulus, and what follows from that, is only a rough guide.", "The remaining notes are on the crystal's structure and ground state.", "The ground state's band edges weren't searched for again with spin–orbit coupling, so its gap with that may be too wide."]}, "run_times": {"this_property": ["r²SCAN relaxation in a fixed cell for the elastic constants, 5 runs (32 atoms, 50 k-points): from 34 s (6 steps) to 45 s (5 steps) on 16 vCPUs, summing to 3.2 min."]}}